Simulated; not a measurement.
{"formula": "BaPtBiSb", "space_group": "Cmcm", "property": "relaxed structure and formation energy", "method": {"name": "r²SCAN+rVV10", "program": "dft"}, "notes": ["A learned potential took the relaxation's first steps, and DFT finished it. No distortion of lower symmetry was looked for, except any that an order of spins or orbitals brings, so the crystal may be unstable against one.", "The values with spin–orbit coupling rest on a further run, with no atom moved. All the others leave it out. In our tests on four compounds of Pb, formation energies lay 0.12 eV per atom below measured enthalpies on average without the coupling, and 0.03 below with it.", "The hull is built from a list of measured and predicted phases of these elements, in the same method. Most of those were relaxed by a learned potential and then loosely by DFT, which in a few left the potential's cell as it was.", "In our tests the cohesive energies of 22 transition metals missed by 0.4 eV per atom on average, and a compound carries its elements' errors in proportion.", "Without spin–orbit coupling, which lowers free atoms of Tl, Pb, Bi and Po, the cohesive energy is too high.", "The states at the Fermi level are averaged over about 0.1 eV.", "The formation energy is relative to bcc Ba, fcc Pt, rhombohedral Bi and rhombohedral Sb."], "structure": {"cell": {"a": 4.933, "b": 18.672, "c": 5.059}, "sites": [["Ba", "4c", 0, 0.1044, 0.25], ["Pt", "4c", 0, 0.3192, 0.25], ["Bi", "4c", 0, 0.7486, 0.25], ["Sb", "4c", 0, 0.4596, 0.25]], "relaxed_in": "r²SCAN+rVV10", "before_relaxation": {"source": "a calculated one from the Open Quantum Materials Database", "space_group": "Cmcm", "cell": {"a": 4.971, "b": 18.942, "c": 5.09}, "sites": [["Ba", "4c", 0, 0.1029, 0.25], ["Pt", "4c", 0, 0.3204, 0.25], ["Bi", "4c", 0, 0.7488, 0.25], ["Sb", "4c", 0, 0.4595, 0.25]]}}, "values": {"formation_energy_eV_per_atom": -0.837, "energy_above_hull_meV_per_atom": 35, "cohesive_energy_eV_per_atom": 4.26, "band_gap_eV": 0.0, "states_at_fermi_level_per_eV_per_atom": 0.3, "unenhanced_sommerfeld_coefficient_mJ_per_K2_per_mol_of_atoms": 0.7, "density_g_per_cm3": 9.45, "volume_Å3_per_atom": 29.13, "magnetic_order": "none", "formation_energy_with_spin_orbit_eV_per_atom": -0.792, "band_gap_with_spin_orbit_eV": 0.0, "states_at_fermi_level_with_spin_orbit_per_eV_per_atom": 0.31, "dimensions_of_bonding": 3, "is_polar": false, "nearest_neighbours_Å": {"Pt–Sb": 2.62, "Pt–Bi": 2.8, "Ba–Bi": 3.65}, "neighbours": {"Ba": "4 Bi (2 at 3.65 and 2 at 3.73 Å), 6 Sb (2 at 3.66 and 4 at 3.73 Å) and 4 Pt at 3.81 Å", "Pt": "1 Sb at 2.62 Å, 4 Bi (2 at 2.80 and 2 at 2.83 Å) and 4 Ba at 3.81 Å", "Bi": "4 Pt (2 at 2.80 and 2 at 2.83 Å), 4 Bi at 3.53 Å and 4 Ba (2 at 3.65 and 2 at 3.73 Å)", "Sb": "1 Pt at 2.62 Å, 2 Sb at 2.95 Å and 6 Ba (2 at 3.66 and 4 at 3.73 Å)"}, "lowest_mixture_of_other_formulas": [{"formula": "BaPt2Sb2", "space_group": "C2/m", "share_of_atoms": 0.625, "formation_energy_eV_per_atom": -0.894, "structure_is_from": "our own calculations"}, {"formula": "BaBi2", "space_group": "P2_1/m", "share_of_atoms": 0.375, "formation_energy_eV_per_atom": -0.817, "structure_is_by_analogy": true}], "energy_above_that_mixture_meV_per_atom": 28}, "notes_on_the_results": {"notes": ["The crystal lies 35 meV per atom above another structure of this formula, one from OQMD in space group Cmcm too but with its atoms arranged differently. That structure has a formation energy of −0.872 eV per atom and 29.1 Å³ per atom, and is listed with 8 atoms in its primitive cell. On its own mesh of k-points, that structure's gap is zero in r²SCAN+rVV10.", "No moments survive from a start with parallel spins.", "Its electrons could fill whole bands, but these overlap the next by at least 1.31 eV."], "on_the_method": {"known_error": "On compounds with a large volume per atom in our tests, it missed measured formation enthalpies by 0.06 eV per atom and volumes by 1.7% on average. Its competing phases and elements may have used any of our builds. Put on one zero, their energies agreed within 0.13 meV per atom in nine of ten, but about one magnetic run in fifty ended in another state."}}, "run_times": {"relaxation_and_ground_state": ["The learned potential PET-MAD, first guess at the structure, which DFT may not use (8 atoms): 16 s on 4 vCPUs (AMD EPYC).", "r²SCAN+rVV10 single point, 2 runs (8 atoms): 15 s (48 k-points, spin-polarised) and 17 s (189 k-points, light settings) on 4 vCPUs (Intel Xeon).", "r²SCAN+rVV10 single point, 2 runs (8 atoms): 5 s (189 k-points, spin-polarised, light settings) and 11 s (400 k-points) on 16 vCPUs.", "r²SCAN+rVV10 relaxation, 2 runs (8 atoms): 7 s (160 k-points, 6 steps) and 39 s (400 k-points, 5 steps) on 16 vCPUs.", "r²SCAN+rVV10 single point with band energies (8 atoms, 216 k-points, bands at 202 k-points): 13 s on 16 vCPUs (Intel Xeon).", "r²SCAN+rVV10 single point with density of states (8 atoms, 72 k-points, 576-point k-mesh for the density of states): 12 s on 16 vCPUs (Intel Xeon).", "r²SCAN+rVV10+SOC single point with density of states (8 atoms, 72 k-points, 576-point k-mesh for the density of states): 14 s on 16 vCPUs (AMD EPYC).", "Together these used 30 vCPU-minutes."]}}